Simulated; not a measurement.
{"formula": "Sc5Mg2NiPd2", "space_group": "P4/mbm", "property": "electric field gradients and quadrupole couplings", "method": {"name": "r²SCAN", "program": "our DFT code", "known_error": "In our tests on 74 crystals, 83 quadrupole couplings of various elements lay typically 10% from the measured ones, and within 25% four times in five, though small ones can be far off."}, "notes": ["The gradients are for atoms at rest. Vzz is the tensor's principal value of largest size. A coupling is the size of eQVzz/h, for the isotope's tabulated quadrupole moment Q (Stone, IAEA, INDC(NDS)-0833, 2021). A site's number counts its element's sites in the structure's order.", "The gradient at Pd is what is left of large parts that cancel. In our repeats of gradients over 0.3 × 10²¹ V/m² that passed our other checks, our DFT code's and VASP's sizes differed by over a quarter at 3 of 36 sites of Pd and 12 of 55 of Pt."], "caution": "Some of these results are doubtful; see the notes after them.", "structure": {"cell": {"a": 11.14, "c": 3.282}, "sites": [["Sc", "2c", 0, 0.5, 0.5], ["Sc", "8j", 0.0606, 0.188, 0.5], ["Mg", "4g", 0.1773, 0.6773, 0], ["Ni", "2a", 0, 0, 0], ["Pd", "4g", 0.3657, 0.8657, 0]], "relaxed_in": "r²SCAN", "starting_structure": "a calculated one from the Alexandria database"}, "values": {"sites": {"Sc1": {"Vzz_1e21_V_per_m2": 3.76, "asymmetry": 0.68, "Vzz_axis": "at right angles to c", "isotope": "45Sc", "quadrupole_coupling_size_MHz": 20.0, "highest_NQR_line_MHz": 4.08}, "Sc2": {"Vzz_1e21_V_per_m2": 3.42, "asymmetry": 0.69, "Vzz_axis": "at right angles to c", "isotope": "45Sc", "quadrupole_coupling_size_MHz": 18.2, "highest_NQR_line_MHz": 3.7}, "Mg": {"Vzz_1e21_V_per_m2": -0.41, "asymmetry": 0.06, "isotope": "25Mg", "quadrupole_coupling_size_MHz": 1.98, "highest_NQR_line_MHz": 0.593}, "Ni": {"Vzz_1e21_V_per_m2": null}, "Pd": {"Vzz_1e21_V_per_m2": 6.58, "asymmetry": 0.9, "isotope": "105Pd", "quadrupole_coupling_size_MHz": 105, "highest_NQR_line_MHz": 28.2}}}, "ground_state": {"method": "r²SCAN", "program": "our DFT code", "energy_above_hull_meV_per_atom": 37, "magnetic_order": "none"}, "notes_on_the_results": {"notes": ["In 10²¹ V/m², Vzz comes out as +1.48 (asymmetry 0.00) at Ni. That isn't given as a value, since it changes much with the k-points.", "At Mg and Pd, a coarser mesh of k-points may change the gradient by up to a quarter, or by 0.04 × 10²¹ V/m² where it is small.", "Where the asymmetry is near 1, Vzz's sign and axis say little."]}, "run_times": {"this_property": ["Our DFT code, r²SCAN single point with electric field gradients, 2 runs (20 atoms): 29 s (500 k-points) and 31 s (256 k-points) on 16 vCPUs (Intel Xeon)."]}}